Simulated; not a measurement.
{"formula": "Ta3C2", "space_group": "R-3c", "property": "optical response and colour of a metal", "method": {"name": "r²SCAN", "program": "dft", "known_error": "In our tests on 21 metals, its reflectance near 633 nm missed the measured one by 4 percentage points in the median, but by 19 to 28 in copper, TiN and AuAl₂, and in an earlier test by 38 in VN."}, "notes": ["The spectrum is that of independent particles, without local fields or spin–orbit coupling. The free electrons' damping isn't calculated, but taken as 0.1 eV. The transitions between bands are smeared by 0.1 eV, and their lifetimes, which would smooth peaks and dips, are left out.", "A reflectance is a flat surface's at normal incidence, and the colour is that of its mirror reflection in daylight. They and ε are means over polarisations. The film is free-standing and has that mean ε, and the sunlight is AM1.5G. The sphere is far smaller than the wavelength, and a value for a range is a mean over photon energy.", "The lowest plasmon is taken as the first energy at which ε₁ rises through zero with an ε₂ under 2, or under 5 if that zero is sharp. The strongest peak of energy loss can lie far higher. Over 8 eV ε₁ often grazes zero, so the plasmon can be many eV wide, and another zero could have counted. Its energy hasn't been tested against measurement."], "caution": "The crystal's structure or ground state is in some doubt; see the notes after the results.", "structure": {"cell": {"a": 5.448, "c": 14.924}, "sites": [["Ta", "18e", 0.3261, 0, 0.25], ["C", "12c", 0, 0, 0.1598]], "relaxed_in": "r²SCAN", "starting_structure": "a calculated one from the Alexandria database"}, "values": {"unscreened_plasma_energy_of_free_electrons_eV": 3.95, "least_unscreened_plasma_energy_over_polarisations_eV": 3.38, "polarisation_of_plasmon_and_onset": "along c", "lowest_plasmon_eV": 23.38, "interband_onset_eV": null, "reflectance_percent": {"450 nm": 48, "550 nm": 55, "633 nm": 51, "650 nm": 52}, "permittivity_at_633_nm": {"ε1": 7.0, "ε2": 22}, "interband_ε2": {"0.5 eV": 24, "0.75 eV": 19, "1 eV": 25, "1.25 eV": 31, "1.5 eV": 29, "2 eV": 22, "3 eV": 14, "5 eV": 11}, "colour_CIELAB": {"L*": 78, "a*": -4, "b*": 4, "C*": 6}, "sunlight_absorbed_by_an_opaque_piece_percent": 46, "daylight_through_a_10_nm_film_percent": 19, "width_of_hyperbolic_range_eV": 0.0, "absorption_of_a_small_sphere_in_water_um2_per_um3": {"400 to 700 nm": 13, "700 to 1350 nm": 4.3}, "mean_interband_ε2_from_800_to_2500_nm": 25}, "ground_state": {"method": "r²SCAN", "program": "dft", "energy_above_hull_meV_per_atom": 61, "magnetic_order": "none"}, "notes_on_the_results": {"notes": ["The free electrons' plasma energy is 3.95 eV (3.4 across c and 4.9 along c). The plasmon is given for light polarised along c, where the crystal conducts best. That polarisation's ε₁ first rises through zero at 0.85 eV, but with an ε₂ of 20 that is too damped to count as a plasmon. The lowest zero that is sharp, or has little loss, is the plasmon at 23.38 eV.", "Up to 8 eV, the mean ε₂ of the transitions between bands has a local peak of 31 at 1.3 eV. For light polarised along c, the ε₂ of the transitions between bands is already over 1 at 0.3 eV, the lowest energy that is looked at, so no onset is given. A clear window, in which it stays under 1 just above the plasmon, is looked for only where the plasmon lies under 5 eV.", "The absorption of a small sphere of it in water has no strong, clear peak between 0.5 and 5 eV, but rises to 42 μm² per μm³ by 5 eV. The sphere's plasmon needs ε₁ near −3.5 and a small ε₂.", "From 2.40 eV to 3.18 eV, ε₁ is negative for one polarisation and positive for another, and that is the widest of several such stretches. But to count as hyperbolic it has to be larger in size than ε₂ in both, and no such range is 0.05 eV wide. Within that stretch it comes nearest at 2.63 eV, where ε is 1.0 + 15i across c and −1.4 + 20i along c.", "The remaining notes are on the crystal's structure and ground state.", "Another structure of this formula, one from Alexandria in space group R-3m, lies 57 meV per atom below the crystal."]}, "run_times": {"this_property": ["r²SCAN single point with independent-particle optics (10 atoms, 448 k-points, 119 bands, k·p interpolation between the k-points): 63 s on 4 vCPUs (AMD EPYC)."]}}